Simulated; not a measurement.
{"formula": "Mn3FeCo4", "space_group": "P4/mmm", "property": "surface energy and work function", "of": {"face": "(1 0 1)", "terminations": ["Co, with Fe at 0.34 Å beneath it as cut", "Mn, with Co at 0.35 Å, Mn at 0.69 Å, Co at 1.02 Å and Mn at 1.38 Å beneath it as cut"]}, "method": {"name": "r²SCAN on a slab", "program": "dft", "known_error": "In our r²SCAN tests on four faces of Fe and Ni, work functions were 0.25 to 1.0 eV too low, and Fe's mean surface energy matched measurement; other magnets' are untested."}, "notes": ["The slab was started in the crystal's magnetic order, and no other was tried at the face.", "The surface stress is rough: in our test on one face of a metal, it went from 0.8 to 1.9 N/m with the mesh and the thickness.", "The moments are sizes, for each element's outermost atoms, however deep those lie. Each is within a sphere whose radius is about 0.4 of its atom's shortest bond, so a change in that bond at the face changes the value by that alone.", "The cut breaks 36.0 Mn–Co (2.46 to 2.49 Å), 15.0 Co–Co (2.84 to 2.90 Å), 12.0 Fe–Co (2.44 Å), 9.0 Mn–Mn (2.84 Å), 3.0 Fe–Fe (2.84 Å) and 3.0 Mn–Fe (2.85 Å) bonds per nm², for the two new faces together.", "The slab's two sides differ, so its energy and stress are their means, and any pair of numbers is in the order of the terminations.", "The slab is bare and stoichiometric. A learned potential (PET-OMat) chose its cut and starting positions, from which r²SCAN relaxed it, with its middle held. A reconstruction may have been missed, and no other thickness was tried.", "The remaining notes are on the crystal's structure and ground state.", "r²SCAN puts the magnetic metals Cr, Fe and Co too low in energy beside many of their compounds, so one that has been made can seem unstable, most of all where that element is among its competing phases.", "r²SCAN can give a metal moments that are too large, or that the real one lacks, and can choose the wrong order.", "r²SCAN's large moments on Mn made several metals' volumes over 5% too large in our tests."], "values": {"mean_surface_energy_J_per_m2": 2.49, "work_function_eV": [4.01, 3.93], "mean_tensile_surface_stress_averaged_over_directions_N_per_m": 1.4, "outer_atoms_move_out_from_slab_middle_A": [{"Co": 0.06}, {"Mn": 0.02}], "moment_within_spheres_of_topmost_atoms_μB": [{"Co": 2.09, "Fe": 3.16, "Mn": 3.74}, {"Co": 2.09, "Fe": 2.93, "Mn": 3.81}], "their_moment_within_spheres_in_the_crystal_μB": [{"Co": 1.13, "Fe": 2.96, "Mn": 3.13}, {"Co": 1.68, "Fe": 2.96, "Mn": 3.13}]}, "structure": {"cell": {"a": 2.84, "c": 11.39}, "sites": [["Mn", "1a", 0, 0, 0], ["Mn", "2g", 0, 0, 0.2495], ["Fe", "1b", 0, 0, 0.5], ["Co", "2h", 0.5, 0.5, 0.1241], ["Co", "2h", 0.5, 0.5, 0.3789]], "relaxed_in": "r²SCAN", "starting_structure": "a calculated one from the Alexandria database", "slab": {"atoms": 32, "thickness_A": 11.0, "surface_cell": {"a": 2.84, "b": 11.74, "gamma": 90.0}}}, "ground_state": {"method": "r²SCAN", "program": "dft", "energy_above_hull_meV_per_atom": 48, "magnetic_order": "ferromagnetic"}, "notes_on_the_results": {"notes": ["Another cut of this face gives 2.48 J/m².", "Another cut of this face gives 2.49 J/m², as the mean of its two sides."]}, "run_times": {"this_property": ["The learned potential PET-OMat, first guess at the structure, which DFT may not use (8 atoms): 9 s on 4 vCPUs (AMD EPYC).", "The learned potential PET-OMat, screening and relaxations of candidate slabs, 3 runs (at most 96 atoms): from 25 s (1 face) to 2.4 min (15 faces) on 16 vCPUs, summing to 3.7 min.", "r²SCAN relaxation in a fixed cell (8 atoms, 169 k-points, spin-polarised, cell with vacuum, 5 steps): 46 s on 4 vCPUs (Intel Xeon 6975P-C).", "r²SCAN relaxation in a fixed cell (32 atoms, 52 k-points, spin-polarised, cell with vacuum, 6 steps): 10 s on one H100 GPU.", "r²SCAN relaxation in a fixed cell, 3 runs (spin-polarised, cell with vacuum): from 4.4 min (32 atoms, 52 k-points, 7 steps) to 8.4 min (64 atoms, 26 k-points, 9 steps) on 16 vCPUs (AMD EPYC), summing to 18 min.", "r²SCAN single point, 3 runs (spin-polarised): from 46 s (8 atoms, 2,300 k-points) to 7.2 min (32 atoms, 100 k-points, cell with vacuum) on 4 vCPUs, summing to 9.6 min.", "r²SCAN single point, 5 runs (spin-polarised): from 48 s (8 atoms, 2,400 k-points) to 6.8 min (64 atoms, 60 k-points, cell with vacuum) on 16 vCPUs (AMD EPYC), summing to 15 min.", "r²SCAN single point (8 atoms, 2,400 k-points, spin-polarised): 14 s on 16 vCPUs (AMD EPYC).", "Together these used 11 vCPU-hours and 10 s of an H100.", "These runs were for 5 cuts of its faces together."]}}